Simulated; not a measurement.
{"formula": "Bi2Mo3O12", "space_group": "P2_1/c", "property": "point defect", "of": {"defect": "Mo on Bi's site", "site": ["Bi", "4e", 0.09, 0.1294, 0.4181]}, "method": {"name": "r²SCAN supercell at one k-point, searched from several starting structures in PBEsol, relaxed in VASP, given its energies by single points in our DFT code, corrected for its size, and set against HSE06's band edges", "program": "VASP 6.6.1 for the supercells' structures, with our DFT code for their energies, our DFT code for the band edges and the permittivity, our DFT code for the search for higher spins, and pydefect 0.10.1 for the correction", "known_error": "This sort of defect wasn't checked systematically, but donors' levels deeper than 0.1 eV were 0.4 eV from measured ones on average, and anion vacancies' 0.6 eV; formation energies were 0.5 eV off for Schottky and Frenkel pairs, nearly all in halides, and a like calculation of neutral oxygen vacancies was 0.8 eV off. All those tests but the oxygen vacancies' had VASP's energies for the supercells, and not our DFT code's. For those energies the cells weren't relaxed again in our DFT code, which would usually change the energies only slightly. A capture's relaxation and emission peak are more sensitive to that."}, "notes": ["Those differ slightly, which adds to the error of any difference between the runs, and can by itself fail a check.", "Where Mo has a partly filled d or f shell, its levels are less sure, since r²SCAN misplaces such a shell.", "The remaining notes are on the crystal's structure and ground state.", "With spin–orbit coupling a gap in r²SCAN is usually too narrow, so it needn't be nearer the real one than the gap without."], "caution": "Some of these results are doubtful; see the notes after them.", "structure": {"cell": {"a": 7.709, "b": 11.463, "c": 11.951, "beta": 114.61}, "sites": [["Bi", "4e", 0.09, 0.1294, 0.4181], ["Bi", "4e", 0.2634, 0.6329, 0.7562], ["Mo", "4e", 0.0435, 0.6139, 0.4191], ["Mo", "4e", 0.2601, 0.1321, 0.8006], ["Mo", "4e", 0.4241, 0.6501, 0.1073], ["O", "4e", 0.0444, 0.2087, 0.8007], ["O", "4e", 0.0606, 0.0542, 0.2394], ["O", "4e", 0.1276, 0.2108, 0.0783], ["O", "4e", 0.1345, 0.5493, 0.5777], ["O", "4e", 0.1564, 0.0584, 0.6603], ["O", "4e", 0.2219, 0.6962, 0.1489], ["O", "4e", 0.2319, 0.7043, 0.4328], ["O", "4e", 0.2962, 0.5606, 0.9791], ["O", "4e", 0.3035, 0.0289, 0.9111], ["O", "4e", 0.3754, 0.2069, 0.4284], ["O", "4e", 0.4568, 0.0503, 0.2799], ["O", "4e", 0.4881, 0.185, 0.7973]], "relaxed_in": "r²SCAN", "starting_structure": "a calculated one from the Materials Project"}, "values": {"host_band_gap_eV": 3.68, "stable_charges": null, "transition_levels": [{"charges": "+3/+2", "above_valence_band_eV": null, "below_conduction_band_eV": null}, {"charges": "+2/+1", "above_valence_band_eV": 2.2, "below_conduction_band_eV": 1.48}, {"charges": "+1/-1", "above_valence_band_eV": 2.75, "below_conduction_band_eV": 0.93}, {"charges": "-1/-3", "above_valence_band_eV": 3.34, "below_conduction_band_eV": 0.34}], "formation_energy_with_fermi_level_at_valence_band_top_eV": {"+3": null, "+2": -1.78, "+1": 0.42, "0": 3.19, "-1": 5.93, "-2": 9.37, "-3": 12.62}, "formation_energy_with_fermi_level_in_mid_gap_eV": null, "growth_for_these_energies": {"favours_the_defect": "most", "chemical_potentials_from_elements_at_0_K_eV": {"Mo": -3.55, "Bi": -1.36}, "in_equilibrium_with": ["solid Bi₂Mo₂O₉ from the Materials Project", "solid Mo₄O₁₁ from OQMD"]}, "opposite_growth": {"chemical_potentials_from_elements_at_0_K_eV": {"Mo": -5.02, "Bi": -2.1}, "in_equilibrium_with": ["O₂ gas at 1000 K and 1 bar", "solid Bi₂Mo₂O₉ from the Materials Project"], "adds_to_formation_energy_eV": 0.74}, "unpaired_electrons": {"+3": null, "+2": 1, "+1": 2, "-1": 2, "-3": null}}, "ground_state": {"method": "r²SCAN", "program": "our DFT code", "energy_above_hull_meV_per_atom": 0, "magnetic_order": "none"}, "notes_on_the_results": {"notes": ["Charges from +3 to −3 were calculated, in a supercell of 136 atoms whose images lie 12.0 Å apart. There, at one mean-value k-point, away from Γ, VASP relaxed 30 defect structures with PBEsol, and then, with r²SCAN, the best at each charge that the defect held. A relaxation stops, often at its first step in the second functional, once it is predicted to gain under 4 meV more in the first or 8 meV in the second, and that gain is counted. One that runs out of steps may have up to 50 meV left. The size correction (after Kumagai and Oba) uses a static permittivity of 18 to 37 by axis. Of two sites it is on the one that is lowest at a charge of +3, by 0.23 eV in PBEsol. Its other charges were started only there, and on another site its levels may differ.", "Aligned by the mean electrostatic potential, HSE06's valence-band top lies 0.47 eV below r²SCAN's, and its conduction-band bottom 0.30 eV above r²SCAN's, whose gap is 2.91 eV with the supercell's settings. These values leave out spin–orbit coupling, which narrows the ground state's gap by 0.17 eV. Unless it is said below, a deep level stays put while those edges move, so its depth changes by that edge's shift.", "The formation energies and levels are from single points in our DFT code with r²SCAN, at the same k-point, on the structures that VASP relaxed: the perfect cell's and the defect's at charges of +3, +2, +1, 0, −1, −2 and −3. The elements' energies are our DFT code's too, as the chemical potentials are. The structures, the spins, the orbitals that decide which states count and the relaxation that follows a capture are VASP's. So are r²SCAN's own gap and band edges above, and the energy by which the perfect crystal traps a carrier, which therefore compares only roughly with the energies here.", "The level (+1/−1) takes more than one electron at once, but there the charge 0 lies 0.02 eV higher, so near that a negative U isn't shown. The level (−1/−3) takes more than one electron at once, but there the charge −2 lies 0.10 eV higher, so near that a negative U isn't shown.", "At a charge of +3, it has 6 O at 1.77 to 2.24 Å, where Bi had 6 O at 2.23 to 2.61 Å (of which 1 O is now 2.90 Å away), and lies 0.4 Å off the site, and 3 O atoms have moved 0.8 to 1.0 Å towards the defect's site. At a charge of +2, with one unpaired electron and 73% of the atoms' spin on one Mo, it has 6 O at 1.79 to 2.15 Å, where Bi had 6 O at 2.23 to 2.61 Å (of which 1 O is now 2.95 Å away), and lies 0.5 Å off the site, and 3 O atoms have moved 0.8 to 0.9 Å towards the defect's site. At a charge of +1, with two unpaired electrons and 82% of the atoms' spin on one Mo, it has 5 O at 1.91 to 2.08 Å, where Bi had 6 O at 2.23 to 2.61 Å (of which 1 O is now 3.12 Å away), and lies 0.6 Å off the site. At a charge of −1, with two unpaired electrons and 62% of the atoms' spin on one Mo, it has 6 O at 2.00 to 2.19 Å, where Bi had 6 O at 2.23 to 2.61 Å (of which 1 O is now 3.14 Å away), and lies 0.6 Å off the site. At a charge of −3, with four unpaired electrons and 75% of the atoms' spin on four Mo, it has 6 O at 1.91 to 2.55 Å, where Bi had 6 O at 2.23 to 2.61 Å (of which 1 O is now 3.32 Å away), and lies 0.9 Å off the site, and 2 O atoms have moved 0.7 to 0.8 Å off their sites.", "Where a closed shell's last filled and first empty orbitals lay close in energy and were at least partly localised, our DFT code relaxed it in r²SCAN both without spin and as a triplet. For the charge of −3, where they lay 0.22 eV apart, the triplet was then relaxed in VASP too, and there it lies 0.75 eV lower than the closed shell, and so takes its place. The same test on that triplet gave a quintet, which was then relaxed in VASP too, and there it lies 0.03 eV lower than the triplet, and so takes its place. So the spin at −3 is unsure in r²SCAN. The same test on that quintet gave a septet, which lies 0.08 eV higher than the quintet. So the spin at −3 is unsure in r²SCAN. No state with opposed spins and no net moment was sought.", "A separate search, for the crystal's doping limits, found this defect lower at a charge of +3 (for a charged state, that is VASP's energy plus the two codes' difference in this study), though perhaps on another site. So a stable charge or a level may be missing or wrong here.", "O₂ is taken as no richer than at 1000 K and 1 bar, and all else is at 0 K. With the Fermi level near enough to the valence-band top its energy is below zero, so it would form until it had pushed the Fermi level back.", "By this method, the last electron at a charge of −3 is bound hardly more deeply, if at all, than one that traps itself in the perfect crystal, which gains 0.56 eV with its self-interaction avoided. So it may belong or pass to the host, and that charge may not be stable. The charge +2 is stable by only 0.12 eV, which is within this method's error, so it may not be stable at all. Each charge's spin was chosen in PBEsol, unless a triplet was run as above, and at a k-point that splits degenerate levels, so a higher one may be the true one. Places off the site weren't searched at a charge of +3, and so small an ion may lie lower at one. Only the nearest neighbours are listed, so longer bonds may be left out. In such a compound of Bi and Mo, HSE06's gap may be too wide as well as too narrow, and the levels' depths err with it. The edges' error also passes into the formation energies of charged states, and of those with a shallow or localised carrier.", "Another form of this crystal is 1 meV per atom lower, so this one may be unstable to a distortion that this supercell can't hold.", "At some charges this defect may have a lower structure than the one that is described here, on this site or another. So the values that this is likeliest to change aren't given, and the others are for the structures that were found.", "The remaining notes are on the crystal's structure and ground state.", "The ground state's band edges weren't searched for again with spin–orbit coupling, so its gap with that may be too wide.", "Without spin–orbit coupling, a wide gap in r²SCAN of an oxide of Bi is typically within about 10% of the measured edge of absorption."]}, "run_times": {"this_property": ["Our DFT code, r²SCAN single point (68 atoms, 12 k-points): 19 s on 16 vCPUs (AMD EPYC).", "Our DFT code, HSE06 single point with band energies (68 atoms, 6 k-points, bands at 3 k-points): 7.0 min on 32 vCPUs (AMD EPYC).", "Our DFT code, r²SCAN single point with band energies (68 atoms, 24 k-points, bands at 4 k-points): 31 s on 16 vCPUs (AMD EPYC).", "Our DFT code, r²SCAN DFPT Γ-point phonons, permittivity and Born charges with their ground state (68 atoms, 20 k-points, further k-points of its own for the field's response): 13 min on 16 vCPUs (AMD EPYC).", "pydefect, finite-size charge corrections, 39 runs: 2 to 4 s each on 4 vCPUs, summing to 1.8 min.", "Our DFT code, r²SCAN relaxation of a supercell's atoms, to compare its spins, 4 runs (136 atoms, 1 k-point, 4 steps): from 5.6 min to 15 min (spin-polarised) on 4 vCPUs (Intel Xeon), summing to 45 min.", "Our DFT code, r²SCAN relaxation of a supercell's atoms, to compare its spins, 2 runs (136 atoms, 1 k-point, spin-polarised): 8.1 min (8 steps) and 12 min (10 steps) on 16 vCPUs (Intel Xeon).", "Our DFT code, r²SCAN single point, 8 runs (136 atoms, 1 k-point): from 2.5 min to 22 min (spin-polarised, charged cell) on 4 vCPUs (Intel Xeon), summing to 1.8 h.", "Its runs, timed or not, include those on the perfect crystal, and any on an element, but not those behind its hull of competing phases."]}}